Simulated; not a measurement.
{"formula": "Y3Ag4", "space_group": "I4/mmm", "property": "relaxed structure and formation energy", "method": {"name": "r²SCAN", "program": "dft", "known_error": "On alloys and other crystals with few anions or none in our tests, it missed measured formation enthalpies by 0.05 eV per atom and volumes by 1.5% on average. Its competing phases and elements may have used any of our builds. Put on one zero, their energies agreed within 0.13 meV per atom in nine of ten, but about one magnetic run in fifty ended in another state."}, "notes": ["A learned potential took the relaxation's first steps, and DFT finished it. No distortion of lower symmetry was looked for, except any that an order of spins or orbitals brings, so the crystal may be unstable against one.", "The hull is built from a list of measured and predicted phases of these elements, in the same method. Most of those were relaxed by a learned potential and then loosely by DFT, which in a few left the potential's cell as it was.", "In our tests the cohesive energies of 22 transition metals missed by 0.4 eV per atom on average, and a compound carries its elements' errors in proportion.", "The states at the Fermi level are averaged over about 0.1 eV.", "A label such as Y1 counts that element's sites, in the structure's order.", "The formation energy is relative to hcp Y (ferromagnetic in r²SCAN, unlike the real metal; the moments lower that metal by about 40 meV per Y atom) and fcc Ag.", "Our list of phases has no other structure of this formula, so none was compared.", "r²SCAN can give a metal moments that are too large, or that the real one lacks, and can choose the wrong order."], "caution": "Some of these results are doubtful; see the notes after them.", "values": {"formation_energy_eV_per_atom": -0.264, "energy_above_hull_meV_per_atom": 56, "cohesive_energy_eV_per_atom": 3.67, "band_gap_eV": 0.0, "states_at_fermi_level_per_eV_per_atom": 0.45, "unenhanced_sommerfeld_coefficient_mJ_per_K2_per_mol_of_atoms": 1.06, "density_g_per_cm3": 7.19, "volume_Å3_per_atom": 23.03, "magnetic_order": "antiferromagnetic", "kind_of_order_is_decided_in_this_method": false, "net_moment_μB_per_formula_unit": 0.0, "dimensions_of_bonding": 3, "is_polar": false, "nearest_neighbours_Å": {"Ag–Ag": 3.03, "Y–Ag": 3.05}, "neighbours": {"Y1": "10 Ag (2 at 3.05 and 8 at 3.07 Å)", "Y2": "5 Ag (1 at 3.05 and 4 at 3.06 Å) and 8 Y (4 at 3.54 and 4 at 3.73 Å)", "Ag1": "4 Ag at 3.03 Å and 5 Y (1 at 3.05 and 4 at 3.06 Å)", "Ag2": "5 Ag (4 at 3.03 and 1 at 3.12 Å) and 5 Y (1 at 3.05 and 4 at 3.07 Å)"}, "lowest_mixture_of_other_formulas": [{"formula": "YAg", "space_group": "Pm-3m", "share_of_atoms": 0.571, "formation_energy_eV_per_atom": -0.323, "structure_is_from": "the Materials Project"}, {"formula": "YAg2", "space_group": "I4/mmm", "share_of_atoms": 0.429, "formation_energy_eV_per_atom": -0.315, "structure_is_from": "the Materials Project"}], "energy_above_that_mixture_meV_per_atom": 56}, "structure": {"cell": {"a": 3.733, "c": 23.147}, "sites": [["Y", "2a", 0, 0, 0], ["Y", "4e", 0, 0, 0.301], ["Ag", "4e", 0, 0, 0.1317], ["Ag", "4e", 0, 0, 0.4326]], "relaxed_in": "r²SCAN", "before_relaxation": {"source": "a calculated one from the Alexandria database", "space_group": "I4/mmm", "cell": {"a": 3.745, "c": 23.449}, "sites": [["Y", "2a", 0, 0, 0], ["Y", "4e", 0, 0, 0.3003], ["Ag", "4e", 0, 0, 0.132], ["Ag", "4e", 0, 0, 0.4324]]}}, "notes_on_the_results": {"notes": ["The magnetic order is undecided, since the lowest states are too close to rank with confidence."]}, "run_times": {"relaxation_and_ground_state": ["The learned potential PET-MAD, first guess at the structure, which DFT may not use (7 atoms): 8 s on 4 vCPUs (Intel Xeon).", "r²SCAN single point, 10 runs: from 9 s (7 atoms, 288 k-points, light settings) to 59 s (7 atoms, 512 k-points, spin-polarised, light settings) on 4 vCPUs, summing to 5.5 min.", "r²SCAN single point, 6 runs (spin-polarised): from 16 s (14 atoms, 144 k-points, light settings) to 1.7 min (28 atoms, 128 k-points, light settings) on 16 vCPUs (AMD EPYC), summing to 3.4 min.", "r²SCAN relaxation (7 atoms, 256 k-points, spin-polarised, 5 steps): 13 s on 16 vCPUs (AMD EPYC).", "r²SCAN single point with band energies (14 atoms, 392 k-points, bands at 96 k-points, spin-polarised): 47 s on 16 vCPUs (AMD EPYC).", "Together these used 93 vCPU-minutes."]}}